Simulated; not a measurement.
{"series": "Competing phases: rutile TiO₂ with n times 2 W for Ti and 1 Ti vacancy, in the lowest arrangement found, stress-free", "what_changes": "the share", "about": "These values are gathered from the members' own records, and the series may have further members that aren't given here. A pair of members is compared in the methods that have both. The methods disagree on it if two put it in opposite orders, each by more than any stated margin, and it's otherwise too close to tell if one is within that margin. Signs are counted likewise. A percentage is null where the mean size is within the margin. Agreement between methods doesn't show that they're right.", "quantities": [{"quantity": "the anatase phase's energy over the rutile one's, in meV per formula unit", "methods_and_checks": [{"for": ["n = 0"], "about": "DFT in VASP at 0 K, in small ordered cells, from structures that the learned potential PET-MAD proposed. Each functional has its own relaxations, but for HSE06, which is on the r²SCAN+rVV10 structures. Of the checks against measurements that bear on such cells, r²SCAN+rVV10 passed none and missed 1, as the members' records say. Every method here puts undoped anatase, brookite and α-PbO₂-type TiO₂ below rutile, though all three are measured to lie above it."}, {"for": ["n = 1 in 16 formula units, Ti₁₃W₂O₃₂", "n = 1 in 8 formula units, Ti₅W₂O₁₆"], "about": "DFT in VASP at 0 K, in small ordered cells, from structures that the learned potential PET-MAD proposed. Each functional has its own relaxations, but for HSE06, which is on the r²SCAN+rVV10 structures. Of the checks against measurements that bear on such cells, r²SCAN+rVV10 passed none and missed 1, as the members' records say. A doped cell is one arrangement in one shape of cell, either of which can decide the sign of a change. Every method here puts undoped anatase, brookite and α-PbO₂-type TiO₂ below rutile, though all three are measured to lie above it."}], "members": [{"member": "n = 0", "r²SCAN+rVV10": -4.3, "PBEsol": -62.8, "LDA": -34.6, "HSE06": -91.3}, {"member": "n = 1 in 16 formula units, Ti₁₃W₂O₃₂", "r²SCAN+rVV10": 30.2, "PBEsol": -23.8, "LDA": 7.0, "HSE06": -51.7}, {"member": "n = 1 in 8 formula units, Ti₅W₂O₁₆", "note": "As the cell repeats, its added W atoms form endless sheets of sites under 4.7 Å apart.", "r²SCAN+rVV10": 49.6, "PBEsol": 4.1, "LDA": 33.8, "HSE06": -20.8}], "agreement": {"margin": 1.5, "all methods": {"on_each_member's_sign": {"agree": 1, "disagree": 2}, "on_each_pair's_order": {"agree": 3, "disagree": 0}}, "PBEsol against r²SCAN+rVV10": {"on_each_member's_sign": {"agree": 2, "disagree": 1}, "on_each_pair's_order": {"agree": 3, "disagree": 0}, "mean_difference": -52.7, "mean_absolute_difference_as_percent_of_the_mean_size": 187.9, "mean_absolute_difference_in_changes_between_members_as_percent_of_their_mean_size": 24.1}, "LDA against r²SCAN+rVV10": {"on_each_member's_sign": {"agree": 3, "disagree": 0}, "on_each_pair's_order": {"agree": 3, "disagree": 0}, "mean_difference": -23.1, "mean_absolute_difference_as_percent_of_the_mean_size": 82.4, "mean_absolute_difference_in_changes_between_members_as_percent_of_their_mean_size": 26.9}, "HSE06 against r²SCAN+rVV10": {"on_each_member's_sign": {"agree": 1, "disagree": 2}, "on_each_pair's_order": {"agree": 3, "disagree": 0}, "mean_difference": -79.8, "mean_absolute_difference_as_percent_of_the_mean_size": 284.5, "mean_absolute_difference_in_changes_between_members_as_percent_of_their_mean_size": 30.8}}}, {"quantity": "the α-PbO₂-type phase's energy over the rutile one's, in meV per formula unit", "methods_and_checks": [{"for": ["n = 0"], "about": "DFT in VASP at 0 K, in small ordered cells, from structures that the learned potential PET-MAD proposed. Each functional has its own relaxations, but for HSE06, which is on the r²SCAN+rVV10 structures. Of the checks against measurements that bear on such cells, r²SCAN+rVV10 passed none and missed 1, as the members' records say. Every method here puts undoped anatase, brookite and α-PbO₂-type TiO₂ below rutile, though all three are measured to lie above it."}, {"for": ["n = 1 in 16 formula units, Ti₁₃W₂O₃₂", "n = 1 in 8 formula units, Ti₅W₂O₁₆"], "about": "DFT in VASP at 0 K, in small ordered cells, from structures that the learned potential PET-MAD proposed. Each functional has its own relaxations, but for HSE06, which is on the r²SCAN+rVV10 structures. Of the checks against measurements that bear on such cells, r²SCAN+rVV10 passed none and missed 1, as the members' records say. A doped cell is one arrangement in one shape of cell, either of which can decide the sign of a change. Every method here puts undoped anatase, brookite and α-PbO₂-type TiO₂ below rutile, though all three are measured to lie above it."}], "members": [{"member": "n = 0", "r²SCAN+rVV10": -26.6, "PBEsol": -22.4, "LDA": -28.5, "HSE06": -6.2}, {"member": "n = 1 in 16 formula units, Ti₁₃W₂O₃₂", "r²SCAN+rVV10": 5.6, "PBEsol": 7.8, "LDA": 3.1, "HSE06": 22.0}, {"member": "n = 1 in 8 formula units, Ti₅W₂O₁₆", "note": "As the cell repeats, its added W atoms form endless sheets of sites under 4.7 Å apart.", "r²SCAN+rVV10": 31.2, "PBEsol": 32.9, "LDA": 28.9, "HSE06": 45.8}], "agreement": {"margin": 1.5, "all methods": {"on_each_member's_sign": {"agree": 3, "disagree": 0}, "on_each_pair's_order": {"agree": 3, "disagree": 0}}, "PBEsol against r²SCAN+rVV10": {"on_each_member's_sign": {"agree": 3, "disagree": 0}, "on_each_pair's_order": {"agree": 3, "disagree": 0}, "mean_difference": 2.7, "mean_absolute_difference_as_percent_of_the_mean_size": 12.8, "mean_absolute_difference_in_changes_between_members_as_percent_of_their_mean_size": 4.3}, "LDA against r²SCAN+rVV10": {"on_each_member's_sign": {"agree": 3, "disagree": 0}, "on_each_pair's_order": {"agree": 3, "disagree": 0}, "mean_difference": -2.23, "mean_absolute_difference_as_percent_of_the_mean_size": 10.6, "mean_absolute_difference_in_changes_between_members_as_percent_of_their_mean_size": 1.0}, "HSE06 against r²SCAN+rVV10": {"on_each_member's_sign": {"agree": 3, "disagree": 0}, "on_each_pair's_order": {"agree": 3, "disagree": 0}, "mean_difference": 17.1, "mean_absolute_difference_as_percent_of_the_mean_size": 81.1, "mean_absolute_difference_in_changes_between_members_as_percent_of_their_mean_size": 10.0}}}]}